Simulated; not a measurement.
{"formula": "RbCdBr3", "space_group": "Pnma", "property": "surface energy and band edges", "of": {"face": "(0 0 1)", "termination": "Br, with Rb at 0.58 Å beneath it as cut"}, "method": {"name": "r²SCAN+rVV10 on a slab, with HSE06 for the band edges that are marked so", "program": "dft", "known_error": "In our tests on ten faces, ionisation energies were on average 0.4 eV off in HSE06 and 0.8 in r²SCAN, and up to 1.1 and 1.7 too low (MgO), and seven faces' affinities 0.3 and 0.4 eV off on average, and up to 0.9 and 1.2; the surface energy is untested."}, "notes": ["The band edges are the crystal's own, and leave out the face's states in the gap.", "The cut breaks 15.2 Rb–Br (3.43 to 3.61 Å) bonds per nm², for the two new faces together.", "The slab is bare and stoichiometric. A learned potential (PET-OMat) chose its cut and starting positions, from which r²SCAN+rVV10 relaxed it, with its middle held. A reconstruction may have been missed.", "The remaining notes are on the crystal's structure and ground state.", "The gap of a halide in r²SCAN+rVV10 is typically 25 to 35% too narrow, by our tests."], "caution": "The crystal's structure or ground state is in some doubt; see the notes after the results.", "values": {"surface_energy_J_per_m2": 0.3, "ionisation_energy_eV": 6.48, "electron_affinity_eV": 3.01, "ionisation_energy_hse06_eV": 6.91, "electron_affinity_hse06_eV": 2.82, "gap_at_face_eV": 3.25, "filled_surface_states_above_valence_top_eV": 0.22, "tensile_surface_stress_averaged_over_directions_N_per_m": 0.0, "outer_atoms_move_out_from_slab_middle_A": {"Br": 0.0}}, "structure": {"cell": {"a": 9.397, "b": 4.197, "c": 15.585}, "sites": [["Rb", "4c", 0.0719, 0.25, 0.1733], ["Cd", "4c", 0.3358, 0.25, 0.9433], ["Br", "4c", 0.2133, 0.25, 0.7893], ["Br", "4c", 0.3324, 0.25, 0.5047], ["Br", "4c", 0.4722, 0.25, 0.1031]], "relaxed_in": "r²SCAN+rVV10", "starting_structure": "a calculated one from the Materials Project", "slab": {"atoms": 40, "thickness_A": 31.2, "surface_cell": {"a": 4.2, "b": 9.4, "gamma": 90.0}}}, "ground_state": {"method": "r²SCAN+rVV10", "program": "dft", "energy_above_hull_meV_per_atom": 0, "magnetic_order": "none"}, "notes_on_the_results": {"notes": ["Another cut of this face gives 0.37 J/m².", "The remaining notes are on the crystal's structure and ground state.", "Learned potentials relaxed some other structures of this formula and put them higher, and DFT didn't calculate them, so one may still be lower."]}, "run_times": {"this_property": ["The learned potential PET-OMat, first guess at the structure, which DFT may not use (20 atoms): 14 s on 4 vCPUs (AMD EPYC).", "The learned potential PET-OMat, screening and relaxations of candidate slabs, 3 runs (at most 128 atoms): from 35 s (1 face) to 12 min (13 faces) on 16 vCPUs (AMD EPYC), summing to 14 min.", "r²SCAN+rVV10 relaxation in a fixed cell (60 atoms, 2 k-points, cell with vacuum, 5 steps): 5 s on one H100 GPU.", "r²SCAN+rVV10 relaxation in a fixed cell, 7 runs (cell with vacuum): from 12 s (20 atoms, 8 k-points, 5 steps) to 68 s (40 atoms, 8 k-points, 13 steps) on 16 vCPUs, summing to 6.1 min.", "r²SCAN+rVV10 relaxation in a fixed cell (20 atoms, 8 k-points, cell with vacuum, 9 steps): 1.9 min on 4 vCPUs (Intel Xeon Platinum 8259CL).", "r²SCAN+rVV10 single point, 9 runs (cell with vacuum): from 12 s (40 atoms, 3 k-points) to 98 s (100 atoms, 6 k-points) on 16 vCPUs, summing to 5.6 min.", "r²SCAN+rVV10 single point, 7 runs (20 atoms): from 15 s (6 k-points, cell with vacuum) to 36 s (15 k-points, cell with vacuum) on 4 vCPUs, summing to 3.2 min.", "r²SCAN+rVV10 single point with band energies, 4 runs (cell with vacuum): from 49 s (40 atoms, 15 k-points, bands at 21 k-points) to 3.1 min (100 atoms, 6 k-points, bands at 12 k-points) on 16 vCPUs (Intel Xeon), summing to 6.3 min.", "r²SCAN+rVV10 single point with band energies, 2 runs (20 atoms, bands at 1 k-point): 9 s (10 k-points) and 10 s (18 k-points) on 4 vCPUs (Intel Xeon).", "HSE06 single point with band energies (20 atoms, 10 k-points, bands at 3 k-points): 30 s on 16 vCPUs (Intel Xeon).", "HSE06 single point, 4 runs (cell with vacuum): from 31 s (20 atoms, 6 k-points) to 3.0 min (60 atoms, 2 k-points) on 16 vCPUs (Intel Xeon), summing to 6.0 min.", "Together these used 11 vCPU-hours and 5 s of an H100.", "These runs were for 5 cuts of its faces together."]}}